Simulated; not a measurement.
{"material": "amorphous Si₇₂H₂₂N₆ at 1.981 g/cm³", "family": "covalent amorphous films", "design": {"base": "Si", "second": "H", "second_percent": 22, "third": "N", "third_percent": 6, "fourth": null, "fourth_percent": 0, "packing": 87}, "nominal_atomic_percent": {"H": 22.0, "N": 6.0, "Si": 72.0}, "method": "One cell of this glass, which learned potentials quenched from the melt and DFT then relaxed. One cell's values scatter about the glass's. Springs hindered gas molecules from forming while it was hot, and where there is Si they also hinder any O from bonding to C or H. The density is an input. So fast a quench leaves far more dangling bonds than a real film has, and the composition may really crystallise or unmix. VASP then calculated the cells in r²SCAN+rVV10 at one k-point, without spin. A learned potential proposes how the ions follow a strain or a field, and directions in which it slides are pinned. That can leave one cell's modulus a fifth too high. The moduli are Voigt's averages, an upper bound. Neighbours are counted within 0.4 Å of the sum of their covalent radii but not across four-membered rings, and their means are over the atoms other than hydrogen. The mean bond length averages each kind of bond's median, and leaves out bonds to hydrogen. The formation energy is from the elements' crystals and molecules, with no correction. The electrons' responses are plain r²SCAN's. The spectrum is of independent electrons on a finer mesh, with the empty bands raised by HSE06's shift. The index is at 633 nm, from ε∞ in a finite field, with that spectrum's dispersion.", "check_against_measurements": {"summary": "Against measurements on deposited films, at their measured densities, this method's mean error, and its root-mean-square error in a change, were: Young's modulus 15% high and 31% (9 cases, and 4 with no value); index 31% high and 76% (10 cases, and 7 with no value); dielectric constant κ 4% low and 23% (13 cases, and 1 with no value). Over amorphous materials of all sorts, they were 1% high and 2% for 50 bond lengths, and 1% high and 13% for 53 coordination numbers. The index did no better than predicting no change. No formation energy or thermal conductivity was compared.", "properties": {"Young's modulus": {"bar": "missed, with an error in a change of 31%, against a bar of 22% and 143% for predicting no change", "least_change_taken_as_resolved": "37%"}, "dielectric constant κ": {"bar": "missed, with an error in a change of 23%, against a bar of 15% and 40% for predicting no change", "least_change_taken_as_resolved": "27%"}, "mean bond length": {"bar": "missed, with an error in a change of 2.7% among films, against a bar of 2% and 22% for predicting no change", "least_change_taken_as_resolved": "4%"}, "mean coordination number": {"bar": "missed, with an error in a change of 13% (15% among films), against a bar of 10% and 69% for predicting no change", "least_change_taken_as_resolved": "17%"}}, "failed": {"refractive index": "an error in a change of 76%, against a bar of 3.5% and 18% for predicting no change"}}, "atoms_in_the_cell": {"H": 25, "N": 7, "Si": 83}, "density_g_per_cm3": 1.981, "youngs_modulus_gpa": 63.46, "mean_coordination": 3.878, "mean_bond_length_angstrom": 2.282, "formation_energy_ev_per_atom": 0.139, "pressure_gpa": 0.018, "bulk_modulus_gpa": 40.69, "shear_modulus_gpa": 25.587, "failures": [], "structure_from_the_learned_potential": {"cubic_cell_side_angstrom": 12.718, "positions_angstrom": {"H": [[3.37, 5.6, 6.936], [4.827, 1.313, 3.025], [8.272, 0.754, 5.115], [5.516, 2.428, 9.653], [2.139, 0.497, 6.151], [2.655, 4.259, 5.409], [10.087, 12.06, 5.815], [12.607, 3.615, 6.601], [8.646, 4.554, 3.655], [0.236, 12.453, 4.784], [1.623, 0.86, 2.95], [0.212, 11.25, 2.406], [9.598, 1.286, 8.313], [10.825, 2.05, 6.296], [11.226, 5.727, 8.473], [10.912, 7.827, 7.974], [6.811, 2.622, 1.261], [7.142, 5.852, 4.67], [1.412, 4.027, 9.3], [10.518, 5.371, 4.822], [9.001, 8.077, 5.893], [8.076, 2.549, 3.615], [3.097, 3.072, 7.866], [5.545, 1.752, 6.151], [6.024, 4.24, 6.656]], "N": [[12.507, 11.559, 4.936], [9.478, 4.255, 9.656], [3.888, 4.424, 9.984], [11.041, 9.654, 3.266], [10.943, 9.695, 6.179], [12.284, 7.033, 5.861], [2.782, 1.918, 10.182]], "Si": [[3.339, 10.831, 11.712], [8.017, 10.345, 3.983], [11.957, 7.869, 0.873], [4.846, 12.613, 11.877], [10.447, 9.664, 0.219], [8.84, 7.974, 12.601], [4.174, 6.469, 3.492], [11.489, 2.92, 7.297], [3.208, 3.769, 0.461], [1.348, 11.721, 11.02], [3.711, 9.716, 1.106], [10.155, 4.738, 8.147], [0.706, 5.353, 3.104], [1.201, 7.358, 1.977], [1.894, 0.669, 9.344], [10.835, 7.923, 2.917], [8.776, 4.918, 2.223], [8.587, 3.028, 10.49], [3.561, 8.912, 3.383], [11.769, 8.346, 6.879], [11.961, 1.996, 11.361], [8.642, 5.717, 10.197], [11.673, 11.961, 8.472], [6.872, 4.112, 1.13], [11.623, 6.291, 4.424], [2.993, 0.017, 7.283], [1.701, 6.886, 11.167], [4.214, 6.521, 7.743], [0.176, 10.276, 9.609], [4.911, 6.613, 12.534], [9.224, 9.56, 5.838], [6.83, 12.432, 8.148], [11.252, 1.959, 2.968], [5.923, 11.514, 4.79], [1.31, 7.379, 5.745], [3.374, 5.275, 11.393], [5.288, 0.333, 6.543], [4.402, 9.842, 5.418], [5.444, 8.054, 6.449], [9.743, 2.125, 12.299], [12.185, 4.065, 12.59], [2.388, 5.539, 4.692], [8.158, 10.502, 7.671], [6.159, 6.966, 4.54], [8.591, 0.186, 0.294], [8.55, 12.167, 10.806], [2.859, 7.683, 0.349], [10.283, 7.152, 10.948], [1.232, 8.916, 7.746], [3.055, 10.421, 7.345], [10.438, 3.496, 1.338], [6.549, 8.29, 12.067], [12.56, 10.446, 3.605], [6.376, 12.122, 0.896], [9.808, 0.253, 2.354], [8.769, 7.254, 2.079], [9.753, 10.884, 9.322], [6.328, 11.633, 10.27], [8.103, 6.325, 8.037], [1.113, 3.667, 1.49], [2.624, 7.652, 9.162], [6.039, 9.717, 1.113], [5.545, 3.912, 9.813], [9.874, 10.659, 2.406], [8.019, 1.067, 3.676], [4.824, 5.12, 1.614], [2.747, 3.374, 9.276], [7.065, 8.499, 8.091], [3.107, 1.672, 11.892], [11.364, 11.386, 6.207], [12.343, 1.451, 9.033], [12.213, 6.284, 11.876], [3.762, 9.622, 9.641], [0.92, 0.772, 12.513], [10.927, 9.394, 10.622], [7.044, 4.495, 11.503], [1.363, 8.719, 3.851], [6.009, 9.289, 10.038], [8.381, 1.139, 9.172], [5.904, 0.274, 3.008], [0.593, 1.445, 2.029], [6.13, 5.088, 7.885], [7.013, 8.514, 2.983]]}}, "structure_relaxed_by_dft": {"cubic_cell_side_angstrom": 12.718, "positions_angstrom": {"H": [[3.395, 5.572, 6.942], [4.776, 1.324, 2.987], [8.187, 0.785, 5.145], [5.503, 2.429, 9.647], [2.133, 0.466, 6.131], [2.689, 4.248, 5.38], [10.055, 12.049, 5.8], [12.706, 3.586, 6.624], [8.622, 4.533, 3.665], [0.166, 12.502, 4.728], [1.617, 0.811, 2.931], [0.228, 11.234, 2.399], [9.636, 1.271, 8.318], [10.841, 2.097, 6.301], [11.302, 5.739, 8.566], [10.949, 7.862, 8.031], [6.832, 2.57, 1.268], [7.12, 5.845, 4.664], [1.388, 4.092, 9.342], [10.526, 5.292, 4.83], [9.019, 8.081, 5.828], [8.011, 2.572, 3.597], [3.016, 3.11, 7.84], [5.526, 1.781, 6.132], [6.038, 4.29, 6.646]], "N": [[12.487, 11.586, 4.92], [9.507, 4.224, 9.669], [3.891, 4.458, 9.954], [11.016, 9.65, 3.287], [10.96, 9.702, 6.178], [12.247, 7.009, 5.89], [2.769, 1.955, 10.164]], "Si": [[3.336, 10.829, 11.717], [8.013, 10.363, 3.966], [11.952, 7.921, 0.898], [4.854, 12.611, 11.835], [10.439, 9.724, 0.217], [8.856, 8.0, 12.639], [4.169, 6.49, 3.468], [11.544, 2.939, 7.306], [3.22, 3.771, 0.456], [1.374, 11.74, 10.979], [3.704, 9.713, 1.098], [10.244, 4.741, 8.207], [0.679, 5.321, 3.093], [1.204, 7.343, 2.0], [1.895, 0.694, 9.315], [10.82, 7.914, 2.936], [8.753, 4.894, 2.227], [8.614, 2.987, 10.501], [3.544, 8.925, 3.371], [11.775, 8.358, 6.898], [11.948, 2.006, 11.373], [8.668, 5.681, 10.241], [11.634, 11.98, 8.461], [6.872, 4.063, 1.13], [11.582, 6.266, 4.439], [2.998, 0.03, 7.274], [1.695, 6.865, 11.161], [4.229, 6.504, 7.746], [0.135, 10.298, 9.592], [4.928, 6.615, 12.545], [9.24, 9.571, 5.81], [6.836, 12.436, 8.111], [11.278, 1.975, 3.005], [5.897, 11.541, 4.765], [1.25, 7.332, 5.69], [3.395, 5.285, 11.392], [5.283, 0.359, 6.522], [4.409, 9.831, 5.415], [5.455, 8.044, 6.455], [9.719, 2.084, 12.33], [12.182, 4.063, 12.614], [2.389, 5.522, 4.67], [8.155, 10.506, 7.631], [6.161, 6.977, 4.532], [8.623, 0.101, 0.327], [8.554, 12.135, 10.799], [2.873, 7.669, 0.344], [10.284, 7.122, 11.011], [1.225, 8.98, 7.788], [3.078, 10.424, 7.372], [10.433, 3.488, 1.346], [6.567, 8.294, 12.066], [12.539, 10.456, 3.608], [6.371, 12.139, 0.865], [9.807, 0.277, 2.426], [8.756, 7.238, 2.099], [9.729, 10.85, 9.312], [6.338, 11.63, 10.244], [8.154, 6.339, 8.088], [1.125, 3.626, 1.484], [2.629, 7.635, 9.157], [6.033, 9.737, 1.102], [5.551, 3.915, 9.807], [9.882, 10.697, 2.41], [7.967, 1.089, 3.695], [4.839, 5.107, 1.604], [2.719, 3.42, 9.265], [7.095, 8.496, 8.081], [3.12, 1.678, 11.866], [11.354, 11.405, 6.199], [12.33, 1.454, 9.043], [12.232, 6.284, 11.917], [3.794, 9.586, 9.651], [0.92, 0.774, 12.492], [10.922, 9.359, 10.599], [7.053, 4.448, 11.502], [1.343, 8.755, 3.887], [6.045, 9.274, 10.026], [8.407, 1.107, 9.163], [5.858, 0.291, 2.974], [0.592, 1.399, 2.01], [6.17, 5.102, 7.897], [7.001, 8.531, 2.974]]}}, "run_times": ["melt and quenches on learned NEPs in LAMMPS, and an anneal on PET-MAD-S 1.6, 6 runs (115 to 121 atoms): 4,624 to 5,620 s each on 4 vCPUs (AMD EPYC, Intel Xeon).", "r²SCAN+rVV10 relaxation in VASP, 6 runs (115 to 121 atoms): 494 to 1,810 s each on 16 vCPUs (AMD EPYC, Intel Xeon).", "r²SCAN response to a field in VASP, with no result, 2 runs: 69 to 113 s each on 16 vCPUs (Intel Xeon).", "r²SCAN+rVV10 elastic constants in VASP, 6 runs (115 to 121 atoms): 899 to 2,186 s each on 16 vCPUs (AMD EPYC, Intel Xeon).", "HSE06 levels in VASP, 4 runs (115 to 121 atoms): 80 to 1,354 s each on 16 vCPUs (AMD EPYC).", "r²SCAN optical spectrum in VASP, 4 runs (115 to 121 atoms): 634 to 1,007 s each on 16 vCPUs (AMD EPYC).", "r²SCAN response to a field in VASP, 2 runs (115 to 121 atoms): 2,473 to 3,291 s each on 16 vCPUs (AMD EPYC).", "r²SCAN+rVV10 force constants in VASP, 2 runs (115 to 121 atoms): 922 to 1,337 s each on 16 vCPUs (AMD EPYC)."]}